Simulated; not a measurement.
{"step": "Al(Me-amd)(CH3)2* → Al(Me-amd)(CH3)* + CH3*", "abbreviations": {"Me-amd": "N,N'-dimethylacetamidinate, C4H9N2"}, "face": "θ-CuAl₂(001)", "about": "Part of a network of reactions for the thermal atomic layer deposition of CuAl2 on itself. The slab was cut from the crystal at rev-vdW-DF2's lattice (a = 6.044, c = 4.870 Å), and is 7.1 Å thick, with its lowest 55% of atoms held and Al outermost. In rev-vdW-DF2 it had the lowest surface energy of 29 endings of 9 low-index faces that aren't polar, each in its smallest cell, at chemical potentials midway between those of the film's equilibria with its two neighbouring solids. In rev-vdW-DF2's tests of this slab with Cl, CO and an adatom, a finer k-mesh than the energies' moved an energy of adsorption by up to 0.07 eV (5.8%), a wider cell (where the site was the same) by 0.02 eV (1.8%), and more held layers by 0.10 eV (8.0%), where the percentages are of those energies' mean size. The film is taken to be this form of the crystal, though it may grow in another, or be amorphous.", "method": "Plane-wave PAW DFT in our DFT code. rev-vdW-DF2 made the structures and vibrations, from starts that learned potentials proposed, and r²SCAN+rVV10, optB88-vdW and RPBE are single points on those structures. optB88-vdW is close kin to rev-vdW-DF2, so their agreement shows little, and RPBE has no dispersion, so it binds large fragments too weakly. A star marks what is adsorbed. Each fragment is alone in its cell on a clean face, where a film that grows is crowded and rough. Energies are electronic, with no zero-point energy unless they say so. The slab is Al64Cu24, with its lowest 48 atoms held, in a cell of 1.46 nm² by 25 Å, with a dipole correction. Its k-mesh is 3×3 for structures and 3×3 for energies, which are extrapolated from a Gaussian smearing of 0.2 eV. Each energy had a search for lower electronic states. rev-vdW-DF2's also tested for a magnet, and the other methods have spin only where it found one. Wavenumbers are with the slab held still, so by the reduced mass the stretch of a bond to one of its atoms is too low, by up to about half where that atom is much the lighter. Reactants and products are each at their lowest found, and apart, from runs that aren't among those timed here. Free molecules and solids were relaxed in rev-vdW-DF2 too, in cells and meshes of their own, and each method has one cutoff for them and the slab. Atoms count as bonded within 1.22 times the sum of their covalent radii plus 0.1 Å, and hollows of different stacking aren't told apart.", "search": "The learned potential PET-MAD began 18 scans and 40 guesses with the bonds half made, and refined the lowest, which it also tried at 24 other places. Another learned potential climbed from 32 copies of the lowest tops. A second search began from a low pose of Al(Me-amd)(CH3)2* that DFT had relaxed, and DFT also tried pulling that apart. DFT tried 2 of the lowest paths, and a lower one may exist. Moves between sites and conformers are taken to be faster than the step. One calculator jumped between all these structures, which is the likely cause of any warning on its trajectory's energy.", "known_errors": ["Against 15 barriers of small molecules on Ru, Rh, Ir and NiAl, derived from measurements (three are those of functionals that match molecular beams, one of them RPBE), the mean absolute error was 0.41 eV (46% of the mean size) in rev-vdW-DF2, 0.50 (55%) in r²SCAN+rVV10, 0.35 (39%) in optB88-vdW and 0.16 (18%) in RPBE. On average rev-vdW-DF2 put the 7 from the gas 0.56 eV (77%) too low, the 5 splittings on the surface 0.29 eV (31%) too low and the 3 recombinations 0.28 eV (22%) too high. In rev-vdW-DF2, 29 differences between them of over 0.2 eV (0.87 on average) were 58% off, and 86% had the right sign. So rev-vdW-DF2 missed our pass mark (0.2 eV and 25%, with differences under 50% off and 85% right in sign). RPBE met it. Trends between faces are barely tested. No measured case had a halogen, a precursor or a large ligand, or was on Mo or a silicide.", "In all 26 whole reactions that were checked against tabulated enthalpies (of metal halides, carbonyls and RuO₄), all four methods put the way from the gaseous precursor to the film too far uphill, by a mean 1.6 to 1.9 eV a molecule (47% to 57% of the mean size). Their spread doesn't show this error, and how it's shared among the steps is unknown.", "A random 162 steps were searched again on PET-MAD alone, about three times as hard and from another seed. In rev-vdW-DF2 its top was over 0.1 eV lower (about 14% of a typical barrier) in 24, and that much higher in 11. Only 10 of the lower ones were converged saddles that lead to the products, and those were at most 0.5 eV lower.", "As a test of the program alone, VASP made r²SCAN+rVV10 single points on the same structures for 1099 steps of smaller fragments without spin. Its barriers differed from our DFT code's by a mean 0.004 eV (0.6% of their mean size), and by at most 0.03."], "outcome": "On the lowest proposed path DFT found no saddle, and its start relaxed straight to the products. The top is no stationary point: DFT relaxed it with its reacting coordinates held where PET-MAD's path was highest, and with springs on any other bond within the adsorbate that was about to part. Its distances from the slab were held too, as a first relaxation slid away from that point or was otherwise unsound.", "top_above_the_reactants_eV": {"rev-vdW-DF2": 0.57, "r²SCAN+rVV10": 0.39, "optB88-vdW": 0.73, "RPBE": 0.82, "range": "0.43 eV, 69% of their mean size (0.34 eV without RPBE)"}, "top_above_the_free_molecule_eV": {"rev-vdW-DF2": -1.2, "r²SCAN+rVV10": -1.6, "optB88-vdW": -1.19, "RPBE": 0.82, "range": "2.42 eV, 201% of their mean size (0.41 eV without RPBE)", "signs": "differ, but only by RPBE's"}, "reaction_energy_eV": {"rev-vdW-DF2": -0.12, "r²SCAN+rVV10": 0.08, "optB88-vdW": -0.13, "RPBE": -0.34, "range": "0.42 eV, 251% of their mean size (0.21 eV without RPBE)", "signs": "differ"}, "rates": {"about": "By transition-state theory, at kT/h over the highest in free energy of the top and the two sides, with no tunnelling, diffusion or count of equivalent paths. Where two fragments meet, a constant is per site, and is to be multiplied by both coverages. The adsorbate's atoms vibrate harmonically on a rigid slab, with imaginary modes and those under 50 cm⁻¹ raised to that, which understates the entropy of what is loosely bound.", "°C": [200, 300, 400], "forward": {"rev-vdW-DF2_zero_point_change_to_the_top_eV": -0.01, "rev-vdW-DF2_prefactor_over_the_top_at_300_°C_per_s": "2.7e+11", "log10_rate_constant_per_s": {"rev-vdW-DF2": [5.5, 6.6, 7.3], "r²SCAN+rVV10": [7.4, 8.1, 8.6], "optB88-vdW": [3.8, 5.2, 6.1], "RPBE": [2.8, 4.3, 5.4], "range": [4.6, 3.8, 3.2], "range_without_RPBE": [3.6, 2.9, 2.5]}}, "backward": {"rev-vdW-DF2_zero_point_change_to_the_top_eV": -0.01, "rev-vdW-DF2_prefactor_over_the_top_at_300_°C_per_s": "8.9e+10", "log10_rate_constant_per_s": {"rev-vdW-DF2": [3.8, 5.0, 5.9], "r²SCAN+rVV10": [7.7, 8.2, 8.6], "optB88-vdW": [1.9, 3.5, 4.6], "RPBE": [-1.4, 0.8, 2.3], "range": [9.1, 7.4, 6.3], "range_without_RPBE": [5.8, 4.7, 4.0]}}, "from_the_gas": {"about": "Of an ideal gas that is trapped at every collision, and then either leaves or takes this step, on 15 sites a nm².", "collisions_per_site_and_s_at_10_Pa": [6800.0, 6200.0, 5700.0], "log10_chance_per_collision": {"rev-vdW-DF2": [0.0, -0.2, -1.2], "r²SCAN+rVV10": [0.0, 0.0, 0.0], "optB88-vdW": [0.0, -0.2, -1.2], "RPBE": [-18.9, -17.4, -16.2], "range": [18.9, 17.4, 16.2], "range_without_RPBE": [0.0, 0.2, 1.2]}}}, "in_rev-vdW-DF2": {"apart": {"Al(Me-amd)(CH3)2*": "N to 1 Al (×2); C to 1 Al", "Al(Me-amd)(CH3)*": "Al to 3 Al; N to 1 Al (×2); C to 1 Al", "CH3*": "C to 1 Al"}, "along_the_path": {"top": {"eV_against_the_top_on_the_structures_mesh": 0.0, "parting_Al1–C6_Å": 2.25, "bonded": "Al to 4 Al and 1 Cu; C to 1 Al (×3); N to 1 Al (×2)"}, "after": {"eV_against_the_top_on_the_structures_mesh": -0.5, "parting_Al1–C6_Å": 3.17, "bonded": "Al to 4 Al and 1 Cu; C to 1 Al (×2); N to 1 Al (×2)"}}, "at_the_top": {"bonds_to_the_slab_Å": {"Al1–Cu(s)": [2.53], "Al1–Al(s)": [2.73, 2.74, 2.83, 2.84], "C2–Al(s)": [2.25], "C6–Al(s)": [2.13], "N14–Al(s)": [1.9], "C15–Al(s)": [2.19], "N20–Al(s)": [1.96]}, "own_bonds_Å": {"Al1–C2": 2.12, "Al1–C6": 2.25, "Al1–N14": 2.01, "C10–N14": 1.47, "N14–C15": 1.52, "C15–C16": 1.52, "Al1–N20": 2.01, "C15–N20": 1.51, "N20–C21": 1.47}, "bader_charge_e": -1.83, "bader_charges_e": {"Al1": 2.23, "C2": -0.87, "C6": -0.86, "C10": 0.32, "N14": -1.5, "C15": -0.06, "C16": 0.01, "N20": -1.49, "C21": 0.3}, "work_function_eV": {"clean": 4.06, "with_it": 3.22}, "d_band_centre_of_the_bonded_atoms_when_clean_eV": -3.8, "largest_move_of_a_slab_atom_Å": 0.35, "wavenumbers_cm-1": "62 103 117 122 143 148 174 185 205 215 225 235 255 276 285 311 316 342 348 360 373 386 402 443 486 510 538 548 634 672 673 726 765 1004 1024 1063 1082 1093 1097 1104 1136 1176 1190 1206 1353 1365 1380 1387 1394 1398 1408 1421 1426 1441 1442 1453 1457 2829 2852 2894 2899 2909 2934 2942 2953 2958 2980 2991 2993 3001 3008 3021", "structure_Å": "Al1 0.00 0.00 1.63; C2 1.08 1.64 2.44; H3 0.93 1.11 3.41; H4 2.18 1.75 2.42; H5 0.63 2.62 2.61; C6 1.71 -1.26 2.36; H7 1.99 -2.33 2.30; H8 2.56 -0.71 2.79; H9 0.95 -1.29 3.17; C10 -2.22 1.83 2.82; H11 -2.03 1.49 3.85; H12 -1.63 2.75 2.65; H13 -3.28 2.11 2.73; N14 -1.82 0.84 1.81; C15 -2.54 -0.50 1.77; C16 -3.57 -0.66 2.87; H17 -4.38 0.07 2.75; H18 -4.04 -1.66 2.82; H19 -3.16 -0.54 3.89; N20 -1.37 -1.45 1.85; C21 -1.42 -2.50 2.89; H22 -1.47 -2.08 3.91; H23 -0.51 -3.11 2.81; H24 -2.28 -3.17 2.74; Cu(s) 0.11 0.00 -0.89; Al(s) 1.15 2.04 0.23; Al(s) 2.12 -1.09 0.28; Al(s) -1.89 1.28 -0.03; Al(s) -0.94 -2.19 0.09; Al(s) -3.72 -0.88 -0.03"}}, "notes": ["No barrier was sought between the gas and its adsorbed state."], "run_times": ["a search for a fragment's poses with the learned potential PET-MAD (112 atoms): 1,175 s on 16 vCPUs (AMD EPYC).", "a search for a step's saddles with the learned potential PET-MAD, 2 runs (112 atoms): 1,257 to 2,002 s each on 16 vCPUs (AMD EPYC, Intel Xeon).", "rev-vdW-DF2 search for a saddle and its ends in our DFT code, with the learned potential PET-MAD choosing the steps, 5 runs (112 atoms): 1,164 to 6,190 s each on 16 vCPUs (AMD EPYC, Intel Xeon).", "rev-vdW-DF2 relaxation of a slab in our DFT code (88 atoms): 45 s on 16 vCPUs (AMD EPYC).", "rev-vdW-DF2 single point on a slab in our DFT code, with a search for lower electronic states, 3 runs (88 to 112 atoms): 29 to 399 s each on 16 vCPUs (AMD EPYC, Intel Xeon).", "r²SCAN+rVV10 single point on a slab in our DFT code, with a search for lower electronic states, 2 runs (88 to 112 atoms): 112 to 249 s each on 16 vCPUs (AMD EPYC, Intel Xeon).", "optB88-vdW single point on a slab in our DFT code, with a search for lower electronic states, 2 runs (88 to 112 atoms): 32 to 253 s each on 16 vCPUs (AMD EPYC, Intel Xeon).", "RPBE single point on a slab in our DFT code, with a search for lower electronic states, 2 runs (88 to 112 atoms): 34 to 119 s each on 16 vCPUs (AMD EPYC, Intel Xeon).", "searches for saddles and their ends with a learned potential, and not DFT (112 atoms): 13 s on one shared H100.", "rev-vdW-DF2 relaxation of a held top in our DFT code, with the learned potential PET-MAD choosing the steps, 2 runs (112 atoms): 114 to 269 s each on 16 vCPUs (AMD EPYC, Intel Xeon).", "rev-vdW-DF2 force constants of an adsorbate by finite differences in our DFT code, 4 runs (112 atoms): 894 to 3,103 s each on 16 vCPUs (AMD EPYC, Intel Xeon)."]}